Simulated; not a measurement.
{"property": "hyperfine couplings of a paramagnetic defect, as ESR and ENDOR would see them", "host": "quartz-type GeO₂", "formula": "GeO2", "defect": "Al on a site of Ge next to an interstitial H", "symbol": "Al_Ge–H_i", "charge": 1, "spin_S": "1/2", "method": "Every coupling is calculated by DFT, and not measured, in the plane-wave PAW program VASP 6.6.1 (a patched build), with the tensors as in Szász, Hornos, Marsman and Gali (Phys. Rev. B 88, 075202). Each is under its method's name: the screened hybrid HSE06; DD-PBE0, an unscreened hybrid with a share of 1/ε∞ = 0.339 of exact exchange (with ε∞ from r²SCAN in our DFT code); the meta-GGA r²SCAN; or the GGA PBEsol. With less exact exchange a trapped carrier tends to spread further. The cell has 126 sites, on r²SCAN's lattice from our DFT code, with the Γ point alone, a cutoff of 400 eV and the PAW files Al_GW, Ge_d_GW, H and O. The starting structure and the spin came from an earlier search over sites, shapes and spins, in r²SCAN and HSE06 in our DFT code. HSE06 relaxed it at that spin, aiming at forces under 0.05 eV/Å. Each method was then made self-consistent at that one structure and spin, from HSE06's orbitals. The contact term includes VASP's perturbative term for the core's polarisation at O, which VASP finds with a GGA's potential in every method. It leaves out the frozen core's polarisation at Al and Ge. The calculation is scalar-relativistic, with no spin–orbit coupling, and so has no g shift and no orbital term. It has no vibrations either. Nuclear spins, moments and abundances are from EasySpin's table, after Stone (IAEA INDC(NDS)-0658 and 0650).", "lab_check": "For nuclei other than transition-metal guests' own, the method passed its check against 73 measured couplings of 45 centres: HSE06's median error in a coupling's size was 7%, with 65 within 30%. DD-PBE0's was 7%, r²SCAN's 10% and PBEsol's 19%. HSE06's median error in 16 measured quadrupole couplings' sizes was 8%, and 58 of 71 centres had the point group of their source's model. Signs weren't checked, and many of the measured values were read from abstracts or from others' tables. Another 8 measured centres have no finished calculation.", "known_error": "In tests in HSE06 on a few centres, the largest coupling of the atom with the most spin changed by up to 7% in a cell twice as large (5 centres, in SiC, AlN, Si₃N₄ and HfO₂), by up to 3% with a higher cutoff and finer grids (9 centres), and by under 1% when relaxed further (10). In the first two of those tests, weaker couplings changed by up to 11% and 6%. All of those were at the Γ point. For five more centres in smaller cells of InGaZnO₄, In₂O₃ and ZnO, three of them at a mean-value point, the higher cutoff and finer grids changed none by over 4%. In narrower gaps the spin reaches further, and the errors are larger: for Se⁺ in Si, in PBEsol, 512 sites on a mesh changed the nearest Si's coupling by about 20%, and a weaker one by over a factor of two. Each PAW file was tested on a few small radicals or free ions, against all-electron X2C in PySCF in the same functional, with the coupling's operator by our own code. Each isotope below has VASP's error in a for the worst test with s-like spin, and for the worst with pure p or d spin, whose a comes from polarisation alone, where there was such a test. Those errors are percentages of the all-electron HSE06 value, and a positive one lies on the side away from zero. With p or d spin, much of r²SCAN's and PBEsol's difference from HSE06 in a is this error in the core's treatment, so b and the atoms' spins compare the functionals more fairly. The field gradients weren't tested in that way. Quadrupole couplings of B, Zn, Ga, Ge and In may be somewhat off. Searching 61 defects again, with three times the random moves, found a lower state at 7 of their 183 stable charges (4%).", "definitions": "Couplings are for H = S·A·I, with the state's whole spin S, and include the sign of the isotope's magnetic moment. The isotropic part a is the contact term. The axial part b is half of the dipolar principal value of largest size, so an axial tensor has a + 2b along its axis and a − b across it. At g = 2, 28.0 MHz splits a line by 1 mT. Vzz is the electric field gradient's principal value of largest size, and η is |Vxx − Vyy|/|Vzz|. In the methods other than HSE06, b and Vzz are from the principal values whose axes lie nearest to HSE06's. An atom's spin is the net spin, in electrons, of all the space that is nearer to it than to any other atom, so a vacancy's is shared among its neighbours. The parts by angular momentum are those within its PAW sphere, which misses much of a diffuse orbital and can take in some of a neighbour's. Places are in Å from the defect's middle. They and the axes are in the Cartesian frame of the primitive cell below. A small v is a vacancy.", "notes": ["DD-PBE0 gathers the spin more tightly, and has a force of 0.5 eV/Å at this structure. In a host that screens so weakly HSE06 can still spread a hole too far.", "The quadrupole coupling of Al may be somewhat too small, through its PAW file."], "structure_in_HSE06": {"in_words": "One Al lies on a 4-fold site of Ge, with 4 O at 1.69 to 1.82 Å. One H lies between the sites, with 1 O at 0.99 Å. Those two atoms are 2.35 Å apart.", "atoms_as_element_x_y_z_spin": ["Al -0.15 1.08 0.42 -0.01", "H 0.15 -1.08 -0.42 0.00", "O -0.64 -0.52 -0.27 0.00", "O 1.33 0.78 1.17 0.05", "O -0.49 2.24 -0.78 0.12", "O -1.26 1.68 1.74 0.80", "O 1.87 -1.97 -0.72 0.00", "Ge -1.95 -0.93 -1.52 0.00"]}, "spin_on_all_atoms_by_element": {"HSE06": {"Al": -0.01, "Ge": -0.01, "H": 0.0, "O": 1.03}, "DD-PBE0": {"Al": -0.01, "Ge": -0.01, "H": 0.0, "O": 1.02}, "r²SCAN": {"Al": -0.01, "Ge": -0.02, "H": 0.0, "O": 1.03}, "PBEsol": {"Al": -0.01, "Ge": -0.01, "H": 0.0, "O": 1.02}}, "isotopes": {"²⁷Al": {"I": "5/2", "γ/2π_MHz/T": 11.103, "Q_barn": 0.1466, "natural_abundance_percent": 100.0, "tests_on_radicals": {"with s-like spin": {"all_electron_a_in_HSE06_MHz": 640, "VASP's_error_percent": {"HSE06": -1, "r²SCAN": -5, "PBEsol": 0}}, "with pure p spin": {"all_electron_a_in_HSE06_MHz": -118, "VASP's_error_percent": {"HSE06": 4, "r²SCAN": 11, "PBEsol": -4}}, "VASP's_error_in_b_in_HSE06_percent": 0}}, "¹H": {"I": "1/2", "γ/2π_MHz/T": 42.577, "natural_abundance_percent": 99.9885, "tests_on_radicals": {"with s-like spin": {"all_electron_a_in_HSE06_MHz": 1440, "VASP's_error_percent": {"HSE06": 0, "r²SCAN": 1, "PBEsol": 0}}}}, "¹⁷O": {"I": "5/2", "γ/2π_MHz/T": -5.774, "Q_barn": -0.0256, "natural_abundance_percent": 0.038, "tests_on_radicals": {"with s-like spin": {"all_electron_a_in_HSE06_MHz": -275, "VASP's_error_percent": {"HSE06": 3, "r²SCAN": 15, "PBEsol": 6}}, "with pure p spin": {"all_electron_a_in_HSE06_MHz": -58.8, "VASP's_error_percent": {"HSE06": 5, "r²SCAN": 69, "PBEsol": 19}}, "VASP's_error_in_b_in_HSE06_percent": 2}}, "⁷³Ge": {"I": "9/2", "γ/2π_MHz/T": -1.49, "Q_barn": -0.19, "natural_abundance_percent": 7.73, "tests_on_radicals": {"with s-like spin": {"all_electron_a_in_HSE06_MHz": -209, "VASP's_error_percent": {"HSE06": -3, "r²SCAN": -4, "PBEsol": 0}}, "with pure p spin": {"all_electron_a_in_HSE06_MHz": -60.2, "VASP's_error_percent": {"HSE06": -12, "r²SCAN": -18, "PBEsol": 1}}, "VASP's_error_in_b_in_HSE06_percent": -1}}}, "about_the_shells": "No symmetry was imposed on the runs. The approximate point group has those of the crystal's operations that keep the nearby atoms within 0.07 Å (0.2 Å in a flexible network, if its bonds match), and the main spins and their couplings within 15%, in HSE06 or on a mesh if one was run. Spins and tensors are averaged over it, since the supercell and its k-point often have less symmetry than the defect. Where they split like nuclei by more than that, the group found is too low. A shell is the nuclei of one element that lie about as far from the defect's middle and whose principal values match within about 5% of the largest, by symmetry or by chance. Its values are their mean, and its place, neighbours and axis are those of one of them. Only the defect's own atoms, those with the most spin and the most strongly coupled are given, and none that lies nearly as close to the defect's image in the next cell. The values are for one frozen structure, whose spin can be gathered on fewer atoms than ESR finds. A real centre that hops or tunnels between like distortions shows their average, and one on another of the host's sites may differ.", "approximate_point_group": "C1", "shells": [{"nucleus": "²⁷Al", "count": 1, "role": "the defect's own", "place_Å": "-0.15 1.08 0.42", "from_the_nearest_atom_with_the_most_spin_Å": 1.82, "neighbours": "4 O at 1.69 to 1.82 Å", "spin_on_each_atom": {"HSE06": -0.014, "DD-PBE0": -0.012, "r²SCAN": -0.015, "PBEsol": -0.01}, "spin_in_its_sphere_in_HSE06": {"s": -0.003, "p": -0.008, "d": -0.003}, "isotropic_a_MHz": {"HSE06": -29.4, "DD-PBE0": -28.3, "r²SCAN": -30.6, "PBEsol": -25.7}, "axial_b_MHz": {"HSE06": 1.02, "DD-PBE0": 1.23, "r²SCAN": 0.59, "PBEsol": 0.44}, "principal_values_in_HSE06_MHz": [-30.7, -30.1, -27.3], "axis_of_b_in_HSE06": "-0.52 0.29 0.80", "quadrupole_coupling_eQVzz/h_MHz": {"HSE06": -15.9, "DD-PBE0": -16.6, "r²SCAN": -14.4, "PBEsol": -13.8}, "η_in_HSE06": 0.23}, {"nucleus": "¹H", "count": 1, "role": "the defect's own", "place_Å": "0.15 -1.08 -0.42", "from_the_nearest_atom_with_the_most_spin_Å": 3.78, "neighbours": "1 O at 0.99 Å", "spin_on_each_atom": {"HSE06": 0.0, "DD-PBE0": 0.0, "r²SCAN": 0.0, "PBEsol": 0.0}, "isotropic_a_MHz": {"HSE06": -0.25, "DD-PBE0": -0.25, "r²SCAN": -0.33, "PBEsol": -0.24}, "axial_b_MHz": {"HSE06": 1.16, "DD-PBE0": 1.23, "r²SCAN": 1.05, "PBEsol": 0.94}, "principal_values_in_HSE06_MHz": [2.08, -1.49, -1.33], "axis_of_b_in_HSE06": "-0.31 0.80 0.52"}, {"nucleus": "¹⁷O", "count": 1, "role": "the one with the most spin in HSE06", "place_Å": "-1.26 1.68 1.74", "neighbours": "1 Al at 1.82 Å and 1 Ge at 1.83 Å", "spin_on_each_atom": {"HSE06": 0.796, "DD-PBE0": 0.876, "r²SCAN": 0.648, "PBEsol": 0.515}, "spin_in_its_sphere_in_HSE06": {"s": 0.012, "p": 0.639}, "isotropic_a_MHz": {"HSE06": -49.3, "DD-PBE0": -59.5, "r²SCAN": -77.5, "PBEsol": -19.2}, "core's_part_of_a_in_HSE06_MHz": 101, "axial_b_MHz": {"HSE06": -120, "DD-PBE0": -131, "r²SCAN": -98.7, "PBEsol": -76.1}, "principal_values_in_HSE06_MHz": [-289, 71.5, 69.7], "axis_of_b_in_HSE06": "0.38 -0.59 0.71", "quadrupole_coupling_eQVzz/h_MHz": {"HSE06": -12.1, "DD-PBE0": -13.7, "r²SCAN": -8.91, "PBEsol": -5.74}, "η_in_HSE06": 0.82}, {"nucleus": "¹⁷O", "count": 1, "place_Å": "-0.49 2.24 -0.78", "from_the_nearest_atom_with_the_most_spin_Å": 2.7, "neighbours": "1 Al at 1.70 Å and 1 Ge at 1.73 Å", "spin_on_each_atom": {"HSE06": 0.122, "DD-PBE0": 0.074, "r²SCAN": 0.17, "PBEsol": 0.181}, "spin_in_its_sphere_in_HSE06": {"s": 0.003, "p": 0.106}, "isotropic_a_MHz": {"HSE06": -15.5, "DD-PBE0": -14.3, "r²SCAN": -22.7, "PBEsol": -9.27}, "core's_part_of_a_in_HSE06_MHz": 17.2, "axial_b_MHz": {"HSE06": -20.5, "DD-PBE0": -13.2, "r²SCAN": -27.3, "PBEsol": -27.4}, "principal_values_in_HSE06_MHz": [-56.5, 4.98, 4.91], "axis_of_b_in_HSE06": "-0.47 0.35 0.81", "quadrupole_coupling_eQVzz/h_MHz": {"HSE06": -5.33, "DD-PBE0": -5.71, "r²SCAN": -4.75, "PBEsol": -4.63}, "η_in_HSE06": 0.25}, {"nucleus": "¹⁷O", "count": 1, "place_Å": "1.33 0.78 1.17", "from_the_nearest_atom_with_the_most_spin_Å": 2.8, "neighbours": "1 Al at 1.69 Å and 1 Ge at 1.73 Å", "spin_on_each_atom": {"HSE06": 0.046, "DD-PBE0": 0.029, "r²SCAN": 0.084, "PBEsol": 0.109}, "spin_in_its_sphere_in_HSE06": {"s": 0.001, "p": 0.041}, "isotropic_a_MHz": {"HSE06": -2.42, "DD-PBE0": -1.86, "r²SCAN": -7.93, "PBEsol": -3.01}, "core's_part_of_a_in_HSE06_MHz": 6.73, "axial_b_MHz": {"HSE06": -8.09, "DD-PBE0": -5.51, "r²SCAN": -13.7, "PBEsol": -16.5}, "principal_values_in_HSE06_MHz": [-18.6, 5.77, 5.57], "axis_of_b_in_HSE06": "0.77 0.02 -0.64", "quadrupole_coupling_eQVzz/h_MHz": {"HSE06": -5.53, "DD-PBE0": -5.68, "r²SCAN": -5.01, "PBEsol": -4.94}, "η_in_HSE06": 0.33}, {"nucleus": "⁷³Ge", "count": 1, "place_Å": "-2.95 1.50 2.43", "from_the_nearest_atom_with_the_most_spin_Å": 1.83, "neighbours": "4 O at 1.72 to 1.83 Å", "spin_on_each_atom": {"HSE06": -0.009, "DD-PBE0": -0.009, "r²SCAN": -0.01, "PBEsol": -0.006}, "spin_in_its_sphere_in_HSE06": {"s": -0.004, "p": -0.012, "d": 0.002}, "isotropic_a_MHz": {"HSE06": 12.1, "DD-PBE0": 12.5, "r²SCAN": 11.6, "PBEsol": 9.65}, "axial_b_MHz": {"HSE06": 0.35, "DD-PBE0": 0.41, "r²SCAN": 0.34, "PBEsol": 0.23}, "principal_values_in_HSE06_MHz": [12.8, 12.0, 11.5], "axis_of_b_in_HSE06": "0.98 -0.07 -0.18", "quadrupole_coupling_eQVzz/h_MHz": {"HSE06": -51.1, "DD-PBE0": -55.5, "r²SCAN": -42.7, "PBEsol": -36.7}, "η_in_HSE06": 0.25}, {"nucleus": "⁷³Ge", "count": 1, "place_Å": "0.52 3.53 -1.36", "from_the_nearest_atom_with_the_most_spin_Å": 4.02, "neighbours": "4 O at 1.73 to 1.75 Å", "spin_on_each_atom": {"HSE06": -0.001, "DD-PBE0": -0.001, "r²SCAN": -0.002, "PBEsol": -0.001}, "spin_in_its_sphere_in_HSE06": {"s": -0.001, "p": -0.001, "d": 0.001}, "isotropic_a_MHz": {"HSE06": 3.81, "DD-PBE0": 2.28, "r²SCAN": 5.92, "PBEsol": 5.17}, "axial_b_MHz": {"HSE06": -0.15, "DD-PBE0": -0.13, "r²SCAN": -0.12, "PBEsol": -0.11}, "principal_values_in_HSE06_MHz": [4.02, 3.89, 3.52], "axis_of_b_in_HSE06": "0.50 0.82 -0.26", "quadrupole_coupling_eQVzz/h_MHz": {"HSE06": 11.1, "DD-PBE0": 11.9, "r²SCAN": 10.4, "PBEsol": 10.2}, "η_in_HSE06": 0.49}, {"nucleus": "⁷³Ge", "count": 1, "place_Å": "2.22 1.51 2.45", "from_the_nearest_atom_with_the_most_spin_Å": 3.56, "neighbours": "4 O at 1.73 to 1.74 Å", "spin_on_each_atom": {"HSE06": -0.001, "DD-PBE0": -0.001, "r²SCAN": -0.002, "PBEsol": -0.002}, "spin_in_its_sphere_in_HSE06": {"p": -0.001}, "isotropic_a_MHz": {"HSE06": 1.04, "DD-PBE0": 0.68, "r²SCAN": 2.25, "PBEsol": 2.6}, "axial_b_MHz": {"HSE06": -0.05, "DD-PBE0": -0.06, "r²SCAN": -0.06, "PBEsol": -0.06}, "principal_values_in_HSE06_MHz": [1.11, 1.07, 0.93], "axis_of_b_in_HSE06": "0.97 -0.18 0.18", "quadrupole_coupling_eQVzz/h_MHz": {"HSE06": -8.64, "DD-PBE0": -9.19, "r²SCAN": -7.72, "PBEsol": -7.44}, "η_in_HSE06": 0.85}], "agreement_between_methods": {"about": "Each is against HSE06. The overlap is 1 − Σ|s − s′|/Σ(|s| + |s′|) over all atoms, and is 1 where their spins are the same. The counts and the mean are over the shells above that have a principal value of 5 MHz or more in HSE06, and the mean is of the changes' sizes, in the principal value whose axis lies nearest to that of HSE06's largest.", "DD-PBE0": {"overlap_of_the_atoms'_spins": 0.92, "shells_with_the_same_sign_of_a": "5 of 5", "same_strongest_shell": true, "mean_change_in_the_largest_principal_value_percent": 15}, "r²SCAN": {"overlap_of_the_atoms'_spins": 0.86, "shells_with_the_same_sign_of_a": "5 of 5", "same_strongest_shell": true, "mean_change_in_the_largest_principal_value_percent": 28}, "PBEsol": {"overlap_of_the_atoms'_spins": 0.73, "shells_with_the_same_sign_of_a": "5 of 5", "same_strongest_shell": true, "mean_change_in_the_largest_principal_value_percent": 37}}, "host_crystal": {"space_group": "P3_121", "primitive_cell_Å": ["4.9873 0.0000 0.0000", "-2.4936 4.3191 0.0000", "0.0000 0.0000 5.6746"], "supercell_matrix": [[0, 1, -2], [2, -1, 0], [-3, -2, 0]], "nearest_image_Å": 12.4}, "run_times": ["a rough start in PBEsol or PBEsol+U, an HSE06 relaxation, and the couplings in HSE06 and then in the three other methods, in VASP (127 atoms): 6,552 s on 16 vCPUs (AMD EPYC)."]}